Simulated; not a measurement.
{"formula": "Ba3HfZr2O9", "space_group": "P-3m1", "property": "phonon spectrum", "method": {"name": "harmonic phonons by finite displacements in r²SCAN", "program": "The DFT code for the forces and phonopy 4.13 for the interpolation, with our own scripts for the force constants and sums", "known_error": "In our tests of r²SCAN on insulators without moments, the highest optical frequency at Γ, without any longitudinal shift, was typically 1.3% from the measured one (91 crystals) and the entropy at 298 K 1.2% (62), with nine in ten within about 6 and 4%, but one soft polar mode was 30% too low."}, "notes": ["The force constants are from frozen waves at 4 distinct wavevectors, on a superlattice that is at least 11 Å across.", "The LO–TO splitting is from Born charges and ε∞ found by perturbation theory with r²SCAN.", "The sums over the modes are given whether or not the crystal survives to each temperature, and leave out anharmonicity and thermal expansion.", "An instability between the calculated wavevectors could be missed, as could a weak one to a uniform strain.", "The Debye temperature is that of a Debye spectrum with the same mean frequency, and can lie far from the usual one, which rests on the sound waves.", "The dispersion's lines are in the reciprocal axes of the conventional cell, and run from Γ up to the wave that doubles the primitive cell. A point with * is interpolated, which is least sure for the lowest branches, and can make a real mode imaginary. At ζ = 0 the longitudinal modes have their shift for that direction.", "The values leave out spin–orbit coupling.", "The remaining notes are on the crystal's structure and ground state.", "The gap in r²SCAN is typically 20 to 30% too narrow, by our tests."], "values": {"has_imaginary_modes": false, "highest_frequency_cm-1": 805, "optical_frequencies_at_gamma_cm-1": [88, 90, 93, 93, 94, 94, 107, 107, 107, 115, 116, 126, 126, 129, 129, 188, 191, 191, 206, 206, 206, 235, 242, 242, 270, 277, 277, 346, 346, 354, 354, 390, 399, 502, 502, 504, 530, 530, 544, 544, 779, 787], "frequencies_at_zone_boundary_cm-1": {"A": [33, 33, 33, 67, 67, 69, 69, 99, 100, 103, 103, 103, 128, 128, 138, 141, 141, 171, 181, 187, 210, 210, 229, 229, 268, 268, 276, 276, 280, 288, 288, 372, 372, 372, 401, 406, 510, 510, 518, 518, 548, 548, 720, 727, 805], "M": [77, 78, 81, 82, 84, 85, 85, 87, 94, 95, 124, 130, 149, 152, 167, 170, 175, 178, 194, 200, 209, 220, 227, 249, 270, 282, 283, 286, 296, 305, 310, 336, 336, 406, 414, 417, 471, 504, 512, 523, 525, 556, 739, 747, 775], "L": [84, 84, 84, 85, 86, 86, 90, 90, 109, 109, 130, 130, 135, 143, 164, 166, 168, 177, 205, 208, 209, 218, 241, 245, 252, 269, 269, 273, 278, 320, 324, 332, 333, 402, 412, 428, 488, 489, 506, 510, 535, 549, 724, 760, 769]}, "dispersion_cm-1": {"(ζ, 0, 0)": {"ζ = 0": [0, 0, 0, 88, 90, 93, 93, 94, 94, 107, 107, 115, 116, 123, 126, 129, 129, 132, 188, 191, 206, 206, 206, 235, 236, 242, 270, 277, 277, 346, 346, 354, 354, 386, 390, 399, 502, 504, 529, 530, 544, 544, 688, 779, 787], "ζ = 1/4*": [53, 54, 84, 86, 87, 90, 91, 93, 94, 97, 117, 120, 132, 136, 147, 152, 167, 170, 183, 199, 204, 211, 224, 231, 235, 243, 278, 281, 286, 332, 341, 345, 346, 397, 404, 406, 500, 503, 510, 519, 538, 553, 705, 773, 779], "ζ = 1/2": [77, 78, 81, 82, 84, 85, 85, 87, 94, 95, 124, 130, 149, 152, 167, 170, 175, 178, 194, 200, 209, 220, 227, 249, 270, 282, 283, 286, 296, 305, 310, 336, 336, 406, 414, 417, 471, 504, 512, 523, 525, 556, 739, 747, 775]}, "(ζ, ζ, 0)": {"ζ = 0": [0, 0, 0, 88, 90, 93, 93, 94, 94, 107, 107, 115, 116, 123, 126, 129, 129, 132, 188, 191, 206, 206, 206, 235, 236, 242, 270, 277, 277, 346, 346, 354, 354, 386, 390, 399, 502, 504, 529, 530, 544, 544, 688, 779, 787], "ζ = 1/3*": [78, 79, 79, 81, 82, 82, 96, 96, 97, 124, 124, 125, 135, 136, 136, 188, 190, 190, 202, 202, 209, 257, 259, 259, 266, 266, 268, 293, 300, 300, 315, 317, 317, 412, 412, 417, 487, 487, 490, 531, 543, 543, 753, 753, 759], "ζ = 1/2": [77, 78, 81, 82, 84, 85, 85, 87, 94, 95, 124, 130, 149, 152, 167, 170, 175, 178, 194, 200, 209, 220, 227, 249, 270, 282, 283, 286, 296, 305, 310, 336, 336, 406, 414, 417, 471, 504, 512, 523, 525, 556, 739, 747, 775]}, "(0, 0, ζ)": {"ζ = 0": [0, 0, 0, 88, 90, 93, 93, 94, 94, 107, 107, 115, 116, 126, 126, 129, 129, 129, 191, 191, 206, 206, 206, 227, 242, 242, 270, 277, 277, 346, 346, 354, 354, 385, 391, 399, 502, 502, 530, 530, 544, 544, 688, 779, 787], "ζ = 1/4*": [42, 42, 67, 71, 79, 79, 83, 83, 90, 98, 100, 100, 115, 115, 126, 146, 146, 156, 201, 201, 201, 205, 224, 224, 238, 238, 276, 281, 281, 319, 319, 367, 367, 379, 392, 406, 505, 505, 525, 525, 546, 546, 698, 756, 800], "ζ = 1/2": [33, 33, 33, 67, 67, 69, 69, 99, 100, 103, 103, 103, 128, 128, 138, 141, 141, 171, 181, 187, 210, 210, 229, 229, 268, 268, 276, 276, 280, 288, 288, 372, 372, 372, 401, 406, 510, 510, 518, 518, 548, 548, 720, 727, 805]}}, "density_of_states": {"bin_width_cm-1": 50, "percent_of_modes": [0, 19, 13, 11, 11, 11, 6, 3, 5, 3, 9, 1, 0, 0, 3, 3, 0]}, "mean_frequency_cm-1": 280, "mean_frequency_by_element_cm-1": {"Ba": 97, "Hf": 165, "Zr": 234, "O": 364}, "debye_temperature_of_the_mean_frequency_K": 537, "widest_gap_cm-1": 131, "branch_groups": [{"branches": 36, "range_cm-1": [0, 428], "kinetic_energy_percent": {"O": 50, "Ba": 25, "Zr": 16}}, {"branches": 6, "range_cm-1": [471, 557], "kinetic_energy_percent": {"O": 99}}, {"branches": 3, "range_cm-1": [688, 805], "kinetic_energy_percent": {"O": 97}}], "zero_point_energy_meV_per_atom": 52.0, "vibrational_free_energy_meV_per_atom": {"50 K": 52, "100 K": 49, "200 K": 36, "298 K": 13, "600 K": -94, "1000 K": -293}, "vibrational_entropy_J_per_K_mol_atoms": {"50 K": 2.3, "100 K": 7.8, "200 K": 17.9, "298 K": 25.6, "600 K": 41.4, "1000 K": 53.7}, "isochoric_heat_capacity_J_per_K_mol_atoms": {"50 K": 5.0, "100 K": 11.2, "200 K": 17.8, "298 K": 20.8, "600 K": 23.7, "1000 K": 24.5}, "isochoric_specific_heat_at_298_K_J_per_g_K": 0.341, "mean_on_site_force_constant_N_per_m": {"Ba": 93, "Hf": 358, "Zr": 346, "O": 159}, "rms_displacement_along_one_axis_at_298_K_Å": {"Ba": 0.084, "Hf": 0.053, "Zr": 0.055, "O": 0.1}, "rms_displacement_along_one_axis_at_0_K_Å": {"Ba": 0.037, "Hf": 0.026, "Zr": 0.031, "O": 0.063}, "rms_displacement_by_axis_at_298_K_Å": {"Ba": {"c": 0.084, "perpendicular to c": 0.084}, "Hf": {"c": 0.053, "perpendicular to c": 0.053}, "Zr": {"c": 0.055, "perpendicular to c": 0.054}, "O": {"c": 0.1, "perpendicular to c": 0.1}}}, "structure": {"cell": {"a": 5.934, "c": 7.267}, "sites": [["Ba", "1a", 0, 0, 0], ["Ba", "2d", "1/3", "2/3", 0.3331], ["Hf", "1b", 0, 0, 0.5], ["Zr", "2d", "1/3", "2/3", 0.8323], ["O", "3e", 0.5, 0, 0], ["O", "6i", 0.166, 0.834, 0.6657]], "relaxed_in": "r²SCAN", "starting_structure": "a calculated one from the Alexandria database"}, "ground_state": {"method": "r²SCAN", "program": "dft", "energy_above_hull_meV_per_atom": 0, "magnetic_order": "none"}, "notes_on_the_results": {"notes": ["The optical frequencies at Γ are without the shift of the longitudinal modes, which takes none above the highest.", "The zone's boundary is listed only where a wave doubles the cell. The softest mode there has 100% of its kinetic energy on O, and moves the atoms mostly perpendicular to c. O moves furthest."]}, "run_times": {"this_property": ["r²SCAN single point, 17 runs (15 atoms, 4×4×4 k-mesh): 12 to 26 s each on 4 vCPUs (AMD EPYC), summing to 6.0 min.", "r²SCAN single point, 36 runs (30 atoms, 32 k-points): 11 to 18 s each on 16 vCPUs (AMD EPYC), summing to 9.2 min.", "r²SCAN DFPT permittivity and Born charges with their ground state (15 atoms, 4×4×4 k-mesh, further k-points of its own for the field's response): 17 s on 16 vCPUs (AMD EPYC).", "phonopy, phonon spectrum and thermal properties from given force constants (15 atoms): 4 s on 4 vCPUs (AMD EPYC).", "phonopy, phonon density of states from given force constants (15 atoms): 2 s on 4 vCPUs (AMD EPYC).", "phonopy, phonon dispersion from given force constants (15 atoms): 2 s on 4 vCPUs (AMD EPYC).", "Together these used 2.9 vCPU-hours."]}}